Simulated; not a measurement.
{"formula": "GeSb4Te7", "space_group": "P-3m1", "property": "refractive index and optical absorption", "method": {"name": "r²SCAN with spin–orbit coupling, by independent particles, without excitons, local fields or phonons", "program": "dft"}, "notes": ["Optical spectrum by independent particles, in the DFT code with r²SCAN and spin–orbit coupling, on the structure that r²SCAN+rVV10 relaxed, without excitons, local fields or phonons. Each transition is smeared by 0.1 eV, which limits how well an onset is placed.", "The remaining notes are on the crystal's structure and ground state.", "Without spin–orbit coupling, a narrow gap in r²SCAN+rVV10 of a compound of Sb, Te, Hg or Tl can be too wide as well as too narrow.", "With spin–orbit coupling a gap in r²SCAN+rVV10 is usually too narrow, so it needn't be nearer the real one than the gap without."], "caution": "Some of these results are doubtful; see the notes after them.", "values": {"refractive_index_at_589_nm": null, "onset_of_direct_absorption_at_1_per_μm_eV": null}, "structure": {"cell": {"a": 4.269, "c": 24.073}, "sites": [["Ge", "1a", 0, 0, 0], ["Sb", "2d", "1/3", "2/3", 0.1527], ["Sb", "2d", "1/3", "2/3", 0.4176], ["Te", "1b", 0, 0, 0.5], ["Te", "2c", 0, 0, 0.2233], ["Te", "2d", "1/3", "2/3", 0.6532], ["Te", "2d", "1/3", "2/3", 0.9306]], "relaxed_in": "r²SCAN+rVV10", "starting_structure": "a calculated one from the Materials Project"}, "ground_state": {"method": "r²SCAN+rVV10", "program": "dft", "energy_above_hull_meV_per_atom": 2, "magnetic_order": "none"}, "notes_on_the_results": {"notes": ["Since the spectrum couldn't be moved to HSE06's gap, none of the figures in these notes is given as a value.", "The coupling has inverted r²SCAN's bands, as their symmetry shows, so the gap has closed and opened again. A shift would move such a gap the wrong way. So the spectrum isn't moved to HSE06's gap. r²SCAN's least direct gap is 0.02 eV with the coupling and 0.35 without, and its band gap 0.02 and 0.32.", "Averaged over polarisations, absorption reaches 1 per μm (10⁴ cm⁻¹) at 0.05 eV, which is 0.03 eV above the band gap of 0.02 eV, and 10 per μm at 0.75 eV. At 589 nm (2.10 eV) it is 114 per μm.", "Some polarisation reaches 1 per μm at 0.04 eV, and at 0.33 eV all of them do, a spread of 0.29 eV. By axis, it is first reached at 0.04 eV across c and 0.33 eV along c.", "Up to 7 eV, the mean ε₂ has peaks of 21 at 0.1 eV and 69 at 1.5 eV.", "With the ions held, the mean permittivity is 109.58 in the static limit, for a long-wave index of 10.47 and a birefringence of 5.542. At 589 nm the mean refractive index is 3.95 (3.77 across c and 4.29 along c), with a birefringence of 0.513. That photon's energy lies above the direct gap, so the index there is the real part of a complex one, and can change fast with the wavelength. The mean index doesn't rise from 656 nm to 486, where it is 4.81 and 2.72, so it has no Abbe number.", "Sunlight (AM1.5G) offers 69.0 mA/cm² above the band gap of 0.02 eV, of which a film 500 nm thick on a mirror, with no reflection at its front, absorbs 68.8. With only the radiative loss of a perfect absorber with that gap, the film's efficiency would be 0.1%.", "Without the coupling, by the same functional and shift, absorption would reach 1 per μm at 0.47 eV, which is 0.15 eV above its band gap of 0.32 eV; the spread between polarisations would be 0.12 eV; at 589 nm the absorption would be 122 per μm and the index 4.36; the film's efficiency would be 5.8%.", "Local fields would lower the index and the absorption most for light polarised perpendicular to its layers. With the coupling the unshifted direct gap is under 0.15 eV. In this sum one k-point at so narrow a gap stands for its whole cell of the mesh, or is missed, so the absorption near the edge and the permittivity can be out several times over."], "on_the_method": {"known_error": "Our tests don't cover a spectrum that fails its checks."}}, "run_times": {"this_property": ["r²SCAN single point, 2 runs (12 atoms): 15 s (144 k-points) and 16 s (27 k-points) on 4 vCPUs.", "r²SCAN single point with band energies, 2 runs (12 atoms, 144 k-points): 14 s (bands at 72 k-points) and 29 s (bands at 38 k-points) on 16 vCPUs.", "r²SCAN single point with band energies, 3 runs (12 atoms, 144 k-points): from 23 s (bands at 12 k-points) to 48 s (bands at 15 k-points) on 4 vCPUs, summing to 1.9 min.", "HSE06 single point with band energies (12 atoms, 98 k-points, bands at 5 k-points): 5.2 min on 16 vCPUs (AMD EPYC).", "r²SCAN+SOC single point with band energies (12 atoms, 98 k-points, with a search for the band edges): 4.5 min on 16 vCPUs (AMD EPYC).", "r²SCAN+SOC ground state and band symmetries (12 atoms, 72 k-points): 2.6 min on 16 vCPUs (Intel Xeon).", "r²SCAN+SOC single point with independent-particle optics (12 atoms, 144 k-points, 1,152-point k-mesh for the optics, 134 empty bands): 20 min on 16 vCPUs (AMD EPYC).", "r²SCAN single point with independent-particle optics (12 atoms, 144 k-points, 1,152-point k-mesh for the optics, 67 empty bands): 62 s on 16 vCPUs (AMD EPYC).", "r²SCAN single point with independent-particle optics (12 atoms, 144 k-points, 67 empty bands): 8.8 min on 4 vCPUs (AMD EPYC).", "Together these used 9.7 vCPU-hours."]}}